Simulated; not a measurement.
{"formula": "SrSc2Si3O10", "space_group": "P2_1/m", "property": "band gap under pressure", "method": {"name": "r²SCAN, from cells of slightly less and more volume with the shape and atoms relaxed, at 0 K", "program": "dft", "known_error": "In our tests of r²SCAN on nine mostly stiff crystals without moments, the gap's dE/d ln V was on average 1.0 eV from the measured one and its dE/dP 7 meV per GPa, though a soft crystal's error per GPa can be many times that."}, "notes": ["The remaining notes are on the crystal's structure and ground state.", "The gap in r²SCAN is typically 20 to 30% too narrow, by our tests."], "caution": "Some of these results are doubtful; see the notes after them.", "structure": {"cell": {"a": 5.24, "b": 11.729, "c": 6.527, "beta": 106.1}, "sites": [["Sr", "2e", 0.2415, 0.25, 0.0029], ["Sc", "4f", 0.1545, 0.6018, 0.6758], ["Si", "2e", 0.4213, 0.25, 0.5288], ["Si", "4f", 0.3034, 0.5524, 0.2006], ["O", "2e", 0.1241, 0.25, 0.3687], ["O", "2e", 0.6509, 0.25, 0.407], ["O", "4f", 0.1167, 0.5389, 0.3632], ["O", "4f", 0.1322, 0.614, 0.9846], ["O", "4f", 0.4481, 0.141, 0.6884], ["O", "4f", 0.4517, 0.0655, 0.1818]], "relaxed_in": "r²SCAN", "starting_structure": "a guess, made by putting other elements into another crystal's structure, and relaxing or resizing it with learned potentials"}, "values": {"gap_slope_with_pressure_meV_per_GPa": null, "gap_slope_with_log_volume_eV": null, "least_direct_gap_slope_with_log_volume_eV": -3.38, "hydrostatic_bulk_modulus_GPa": 116}, "ground_state": {"method": "r²SCAN", "program": "dft", "energy_above_hull_meV_per_atom": 0, "band_gap_eV": 5.42, "magnetic_order": "none"}, "notes_on_the_results": {"notes": ["With 2% less and more volume (steps of 0.02 in ln V), and the shape and atoms relaxed, the pressure changes by +2.43 and −2.21 GPa, which is a bulk modulus of 116 GPa. Each 1% of volume changes a by 0.29%, b by 0.43% and c by 0.27%, and the angles too.", "The r²SCAN gap changes by +57 meV when squeezed and by −68 meV when stretched. Those make no single slope, as the bottom of the conduction bands moves to another k-point when squeezed. The squeezed side alone gives a dE/d ln V of −2.83 eV and the stretched side −3.40, and neither counts as a result.", "The least direct gap changes by +67 meV when squeezed and by −68 meV when stretched, so its dE/d ln V is −3.38 eV and its dE/dP is 29.1 meV per GPa."]}, "run_times": {"this_property": ["r²SCAN relaxation in a fixed cell, 7 runs (32 atoms, 96 k-points): from 19 s (2 steps) to 37 s (5 steps) on 16 vCPUs (AMD EPYC), summing to 3.7 min.", "r²SCAN single point with band energies, 3 runs (32 atoms, 24 k-points): from 12 s (bands at 33 k-points) to 15 s (bands at 38 k-points) on 16 vCPUs (AMD EPYC), summing to 41 s.", "Together these used 70 vCPU-minutes."]}}